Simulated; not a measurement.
{"formula": "La3AsSe6", "space_group": "Cmc2_1", "property": "effective masses", "method": {"name": "r²SCAN+rVV10 without spin–orbit coupling or phonons, as the bare bands' conductivity masses, averaged over each edge's carriers at 300 K", "program": "The DFT code and BoltzTraP2 26.3.1", "known_error": "In our tests against HSE06 with spin–orbit coupling, r²SCAN's mean masses were 8% off for the electrons of 12 semiconductors and 13% off for the holes of nine, which were mostly too light."}, "notes": ["A carrier's mass is the harmonic mean over directions.", "The distance to the next band is the least at one k-point, among the states within 0.1 eV of the edge.", "Coordinates of k are in the reciprocal axes of the conventional cell.", "The remaining notes are on the crystal's structure and ground state.", "The gap in r²SCAN+rVV10 is typically 20 to 30% too narrow, by our tests."], "values": {"electron_mass_mₑ": 1.4, "electron_masses_by_direction_mₑ": {"along a": 0.8, "along b": 1.6, "along c": 3.1}, "electron_density_of_states_mass_mₑ": 2.0, "effective_density_of_conduction_states_at_300_K_per_cm3": 7.1e+19, "conduction_bottom_at": "near k = (0, 1, 0.17)", "distance_to_the_next_conduction_band_eV": 0.17, "hole_mass_mₑ": 1.1, "hole_masses_by_direction_mₑ": {"along c": 0.56, "along b": 2.0, "along a": 2.0}, "hole_density_of_states_mass_mₑ": 1.8, "effective_density_of_valence_states_at_300_K_per_cm3": 6.3e+19, "valence_top_at": "near k = (0.05, 0, 0.25)", "distance_to_the_next_valence_band_eV": 0.22}, "structure": {"cell": {"a": 11.46, "b": 14.2, "c": 7.429}, "sites": [["La", "4a", 0, 0.1032, 0], ["La", "8b", 0.1857, 0.3997, 0.0749], ["As", "4a", 0, 0.3184, 0.6404], ["Se", "4a", 0, 0.2779, 0.2288], ["Se", "4a", 0, 0.4749, 0.8048], ["Se", "8b", 0.1617, 0.0242, 0.2876], ["Se", "8b", 0.1635, 0.2428, 0.7862]], "relaxed_in": "r²SCAN+rVV10", "starting_structure": "a calculated one from the Alexandria database"}, "ground_state": {"method": "r²SCAN+rVV10", "program": "dft", "energy_above_hull_meV_per_atom": 101, "magnetic_order": "none"}, "run_times": {"this_property": ["r²SCAN+rVV10 single point with band energies, 5 runs (20 atoms, 3×3×3 k-mesh): from 23 s (bands at 24 k-points) to 2.4 min (bands at 245 k-points) on 16 vCPUs (AMD EPYC), summing to 9.0 min.", "r²SCAN+rVV10 single point with band energies, 2 runs (20 atoms, 3×3×3 k-mesh): 26 s (bands at 1 k-point) and 35 s (bands at 4 k-points) on 4 vCPUs (AMD EPYC).", "BoltzTraP2, band interpolation and Boltzmann transport (20 atoms, 10 bands, 386 irreducible k-points): 8 s on 4 vCPUs (AMD EPYC).", "Together these used 2.5 vCPU-hours."]}}